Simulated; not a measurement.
{"formula": "Cu2ZnGeSe2S2", "space_group": "Pmn2_1", "property": "point defect", "of": {"defect": "F on Se's site"}, "method": {"name": "HSE06 supercell at one k-point, with the atoms held where r²SCAN left them after a search in PBEsol, and corrected for its size", "program": "VASP 6.6.1, with our DFT code for the band gap and the permittivities, and pydefect 0.10.1 for the correction"}, "notes": ["Charges from +1 to −1 were calculated, in a supercell of 64 atoms whose images lie 12.0 Å apart. There, at one mean-value k-point, away from Γ, VASP relaxed twelve defect structures with PBEsol, and then, with r²SCAN, the best at each charge that the defect held. A relaxation stops, often at its first step in the second functional, once it is predicted to gain under 4 meV more in the first or 8 meV in the second, and that gain is counted. One that runs out of steps may have up to 50 meV left. The size correction (after Kumagai and Oba) uses a static permittivity of 10.4 to 11.2 by axis.", "Only the nearest neighbours are listed, so longer bonds may be left out.", "The remaining notes are on the crystal's structure and ground state.", "r²SCAN puts Cu's and Ag's filled d levels too high, so such a compound's gap is typically 0.6 to 1.1 eV too narrow, and can close."], "caution": "Some of these results are doubtful; see the notes after them.", "values": {"host_band_gap_eV": 1.45, "stable_charges": [1, -1], "transition_levels": [{"charges": "+1/-1", "above_valence_band_eV": 0.91, "below_conduction_band_eV": 0.54}]}, "structure": {"cell": {"a": 7.672, "b": 6.646, "c": 6.309}, "sites": [["Cu", "4b", 0.249, 0.1895, 0], ["Zn", "2a", 0, 0.3541, 0.485], ["Ge", "2a", 0, 0.6616, 0.9889], ["Se", "4b", 0.2479, 0.8385, 0.1195], ["S", "2a", 0, 0.3431, 0.1126], ["S", "2a", 0, 0.6768, 0.6288]], "relaxed_in": "r²SCAN", "starting_structure": "a calculated one from the Materials Project"}, "ground_state": {"method": "r²SCAN", "program": "our DFT code", "energy_above_hull_meV_per_atom": 7, "magnetic_order": "none"}, "notes_on_the_results": {"notes": ["VASP then ran HSE06 on three of the defect's structures and on the perfect cell, with the atoms held. Those are the states that were stable in r²SCAN or might become so, and the hybrid hasn't tested any other charge. The valence-band top is the perfect cell's highest level, moved by r²SCAN's step from its k-point to the true top, and the gap of 1.5 eV is HSE06's by our DFT code.", "As the Fermi level rises through the gap, the defect's charge goes from +1 to −1. (+1/−1) lies 0.91 eV above the valence-band top and 0.54 eV below the conduction-band bottom. It takes more than one electron at once (negative U), and there the charge 0 lies 0.32 eV higher.", "Counting from the valence-band top, the study from r²SCAN's energies, in the same gap, has (+1/−1) at 0.80 eV.", "At a charge of +1, it has 1 Ge at 1.79 Å, where Se had 1 Ge at 2.38 Å, 2 Cu at 2.41 to 2.45 Å and 1 Zn at 2.47 Å (of which 2 Cu are now 3.22 to 3.41 Å away and 1 Zn is now 3.14 Å away), and lies 0.7 Å off the site. At a charge of −1, it has 1 Zn at 1.94 Å and 1 Cu at 2.14 Å, where Se had 1 Ge at 2.38 Å, 2 Cu at 2.41 to 2.45 Å and 1 Zn at 2.47 Å (of which 1 Cu is now 3.29 Å away and 1 Ge is now 2.72 Å away), and lies 0.9 Å off the site.", "Not every starting structure settled in the search for a distortion that traps an electron at a charge of +1, so a lower state at a charge of 0 may have been missed.", "The remaining notes are on the crystal's structure and ground state.", "Learned potentials relaxed some other structures of this formula and put them higher, and DFT didn't calculate them, so one may still be lower."], "on_the_method": {"known_error": "Twenty donors' levels were 0.13 eV from measured ones on average, but the eight deeper than 0.1 eV were 0.3 off and the worst 1.2."}}, "run_times": {"this_property": ["Our DFT code, r²SCAN single point (16 atoms, 36 k-points): 24 s on 4 vCPUs (Intel Xeon Platinum 8488C).", "Our DFT code, HSE06 single point (16 atoms, 54 k-points): 2.1 min on 16 vCPUs (Intel Xeon).", "Our DFT code, r²SCAN single point with band energies (16 atoms, 64 k-points, bands at 4 k-points): 47 s on 4 vCPUs (Intel Xeon Platinum 8259CL).", "Our DFT code, r²SCAN DFPT Γ-point phonons, permittivity and Born charges with their ground state (16 atoms, 120 k-points, further k-points of its own for the field's response): 3.0 min on 16 vCPUs (AMD EPYC).", "pydefect, finite-size charge corrections, 12 runs: 2 to 3 s each on 4 vCPUs (AMD EPYC), summing to 31 s.", "Its runs, timed or not, include those on the perfect crystal, and the semilocal search for the defect's structures."]}}